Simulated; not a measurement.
{"formula": "VMnRh4Ga2", "space_group": "P4/mmm", "property": "Bader charges", "method": {"name": "r²SCAN, with Bader's analysis of the density", "program": "our DFT code", "known_error": "In our tests on over 100 crystals, our DFT code's and VASP's mean charges of an element differed by 0.01 e in the median, and by about 0.3 e at most, in perchlorates, where our DFT code's match a calculation with all the electrons."}, "notes": ["A Bader charge is not an oxidation state: in a salt it's usually smaller, and in an alloy it also counts how the atoms share the space.", "Our own script averages the atoms' charges, and gives any maximum of the density on a bond between two like atoms of a non-metal or metalloid to those atoms.", "Electrons between the atoms, as in an electride, count as an atom's unless the density has a maximum there.", "The remaining notes are on the crystal's structure and ground state.", "r²SCAN can give a metal moments that are too large, or that the real one lacks, and can choose the wrong order."], "structure": {"cell": {"a": 4.255, "c": 6.04}, "sites": [["V", "1a", 0, 0, 0], ["Mn", "1d", 0.5, 0.5, 0.5], ["Rh", "4i", 0, 0.5, 0.2452], ["Ga", "1b", 0, 0, 0.5], ["Ga", "1c", 0.5, 0.5, 0]], "relaxed_in": "r²SCAN", "starting_structure": "a calculated one from the Open Quantum Materials Database"}, "values": {"mean_charges_e": {"V": 1.25, "Mn": 0.86, "Rh": -0.78, "Ga": 0.51}, "mean_basin_volumes_Å3": {"V": 9.2, "Mn": 10.1, "Rh": 16.8, "Ga": 11.4}}, "ground_state": {"method": "r²SCAN", "program": "our DFT code", "energy_above_hull_meV_per_atom": 0, "magnetic_order": "ferromagnetic"}, "run_times": {"this_property": ["Our DFT code, r²SCAN single point with Bader charges (8 atoms, 768 k-points, spin-polarised): 96 s on 4 vCPUs (AMD EPYC)."]}}